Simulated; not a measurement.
{"formula": "Li2MgPd2ZnGa2", "space_group": "P-4m2", "property": "relaxed structure and formation energy", "method": {"name": "r²SCAN", "program": "dft", "known_error": "On alloys and other crystals with few anions or none in our tests, it missed measured formation enthalpies by 0.05 eV per atom and volumes by 1.5% on average. Its competing phases and elements may have used any of our builds. Put on one zero, their energies agreed within 0.13 meV per atom in nine of ten, but about one magnetic run in fifty ended in another state."}, "notes": ["A learned potential took the relaxation's first steps, and DFT finished it. No distortion of lower symmetry was looked for, except any that an order of spins or orbitals brings, so the crystal may be unstable against one.", "The hull is built from a list of measured and predicted phases of these elements, in the same method. Most of those were relaxed by a learned potential and then loosely by DFT, which in a few left the potential's cell as it was.", "In our tests the cohesive energies of 22 transition metals missed by 0.4 eV per atom on average, and a compound carries its elements' errors in proportion.", "The states at the Fermi level are averaged over about 0.1 eV.", "A label such as Ga1 counts that element's sites, in the structure's order.", "Our list of phases has no other structure of this formula, so none was compared."], "structure": {"cell": {"a": 4.322, "c": 6.184}, "sites": [["Li", "2g", 0, 0.5, 0.2658], ["Mg", "1a", 0, 0, 0], ["Pd", "2g", 0, 0.5, 0.7418], ["Zn", "1c", 0.5, 0.5, 0.5], ["Ga", "1b", 0.5, 0.5, 0], ["Ga", "1d", 0, 0, 0.5]], "relaxed_in": "r²SCAN", "before_relaxation": {"source": "a calculated one from the Open Quantum Materials Database", "space_group": "P-4m2", "cell": {"a": 4.372, "c": 6.208}, "sites": [["Li", "2g", 0, 0.5, 0.2637], ["Mg", "1a", 0, 0, 0], ["Pd", "2g", 0, 0.5, 0.7431], ["Zn", "1c", 0.5, 0.5, 0.5], ["Ga", "1b", 0.5, 0.5, 0], ["Ga", "1d", 0, 0, 0.5]]}}, "values": {"formation_energy_eV_per_atom": -0.538, "energy_above_hull_meV_per_atom": 7, "cohesive_energy_eV_per_atom": 3.07, "band_gap_eV": 0.0, "states_at_fermi_level_per_eV_per_atom": 0.28, "unenhanced_sommerfeld_coefficient_mJ_per_K2_per_mol_of_atoms": 0.67, "density_g_per_cm3": 6.55, "volume_Å3_per_atom": 14.44, "magnetic_order": "none", "dimensions_of_bonding": 3, "is_polar": false, "nearest_neighbours_Å": {"Li–Ga": 2.6, "Li–Zn": 2.6, "Pd–Ga": 2.63, "Pd–Zn": 2.63, "Mg–Pd": 2.69}, "neighbours": {"Li": "2 Zn at 2.60 Å, 4 Ga (2 at 2.60 and 2 at 2.71 Å), 2 Mg at 2.71 Å and 5 Pd (1 at 2.94 and 4 at 3.06 Å)", "Mg": "4 Pd at 2.69 Å, 4 Li at 2.71 Å and 6 Ga (4 at 3.06 and 2 at 3.09 Å)", "Pd": "2 Zn at 2.63 Å, 4 Ga (2 at 2.63 and 2 at 2.69 Å), 2 Mg at 2.69 Å and 5 Li (1 at 2.94 and 4 at 3.06 Å)", "Zn": "4 Li at 2.60 Å, 4 Pd at 2.63 Å and 6 Ga (4 at 3.06 and 2 at 3.09 Å)", "Ga1": "4 Pd at 2.69 Å, 4 Li at 2.71 Å, 4 Mg at 3.06 Å and 2 Zn at 3.09 Å", "Ga2": "4 Li at 2.60 Å, 4 Pd at 2.63 Å, 4 Zn at 3.06 Å and 2 Mg at 3.09 Å"}, "lowest_mixture_of_other_formulas": [{"formula": "Li2MgPd2Ga2", "space_group": "R-3m", "share_of_atoms": 0.525, "formation_energy_eV_per_atom": -0.597, "structure_is_from": "Alexandria"}, {"formula": "LiPdZnGa", "space_group": "F-43m", "share_of_atoms": 0.2, "formation_energy_eV_per_atom": -0.514, "structure_is_from": "Alexandria"}, {"formula": "Mg2PdZn3", "space_group": "R-3m", "share_of_atoms": 0.15, "formation_energy_eV_per_atom": -0.409, "structure_is_from": "Alexandria"}, {"formula": "Li2PdGa2", "space_group": "R-3m", "share_of_atoms": 0.125, "formation_energy_eV_per_atom": -0.541, "structure_is_by_analogy": true}], "energy_above_that_mixture_meV_per_atom": 7}, "notes_on_the_results": {"notes": ["The formation energy is relative to bcc Li, hcp Mg, fcc Pd (ferromagnetic in r²SCAN, unlike the real metal; the moments lower that metal by about 10 meV per Pd atom), hcp Zn and α-Ga.", "No lower state came from starting with parallel spins."]}, "run_times": {"relaxation_and_ground_state": ["The learned potential PET-MAD, first guess at the structure, which DFT may not use (8 atoms): 10 s on 4 vCPUs (AMD EPYC).", "r²SCAN single point, 5 runs (8 atoms): from 8 s (256 k-points, light settings) to 15 s (720 k-points) on 4 vCPUs (Intel Xeon), summing to 58 s.", "r²SCAN relaxation (8 atoms, 360 k-points, 6 steps): 41 s on 4 vCPUs (Intel Xeon).", "r²SCAN relaxation (8 atoms, 720 k-points, 6 steps): 11 s on 16 vCPUs (Intel Xeon).", "r²SCAN single point with band energies (8 atoms, 392 k-points, bands at 186 k-points): 19 s on 4 vCPUs (Intel Xeon).", "Together these used 11 vCPU-minutes."]}}